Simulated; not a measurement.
{"material": "amorphous Al₂O₃", "defect": "Co in place of Al", "method": "These results are calculated by density functional theory, in the hybrid HSE06 unless a key names another functional. The film is modelled by 6 periodic cells, with no surface, which were chosen from 8 for a low energy and a wide gap. First the learned potential PET-MAD-S 1.6 quenched them from the melt at about 60 K/ps, with springs to keep hot anions from pairing. r²SCAN then aged each by keeping whichever of over 100 local disturbances lowered it, and r²SCAN+rVV10 relaxed it to zero stress. Plain r²SCAN then relaxed its atoms once more. Each site is a random Al atom of a cell. The film only relaxes about the defect, and isn't melted or annealed with it, so an impurity that was there during growth may be bonded otherwise. Our plane-wave PAW DFT code relaxed each charge at fixed volume and spin, first in r²SCAN (500 eV) from distorted starts and from the neighbouring charges' structures, and then in HSE06 (450 eV) from the best of those, at the k-point (¼, ¼, ¼), with Γ too for the band edges. Spin–orbit coupling and zero-point motion are left out. Charged cells have Kumagai and Oba's correction, and vertical levels that of Gake et al., both in our own code, with the film's dielectric constants from perturbation theory in r²SCAN, at Γ in one to three of its cells.", "known_error": "In our tests, mostly on vacancies, H and main-group guests in oxides and nitrides, a site's thermodynamic level in HSE06 moved by 0.05 eV in VASP at the same structures (root mean square), by 0.2 in a cell four times as large, and by 0.2 with 60% more starts, which moved a mean of six sites by 0.1. Most hardly moved, and a few by 1 eV or more. Those starts moved HSE06's vertical levels by 0.4 eV, and formation energies in both HSE06 and r²SCAN by 0.2, apart from two sites in Si₃N₄. Where we compared them, HSE06's gaps of such cells lay from about 1.5 eV under measured ones (SiO₂ and AlN) to about 1 over (Nb₂O₅), so whether a level near an edge is in a real film's gap isn't settled.", "check_against_measurements": "In HSE06, eleven vertical levels in amorphous oxides were 0.9 eV from measured absorption, photoemission and detrapping energies (root mean square), which misses our bar of 0.6, though an absorption also has the attraction that these leave out. The error in a change was 1.2 eV, against 2.1 for predicting none. HSE06's thermodynamic levels in two silicate glasses failed against redox potentials in melts: under 80% of pairs were in order, and changes were worse than predicting none. A melt compensates each charge and these cells don't, and the errors follow the defect's charge, by about 1 eV for each unit.", "definitions": "A level is the Fermi level at which two relaxed charges are equal in energy, whatever barrier lies between them. A vertical level keeps the atoms of its first charge, and has no attraction between electron and hole. Each method's edges are its own highest filled and lowest empty levels of the same cell with nothing added. They can be tail states, and they and the film's own traps can lie on the miscoordinated atoms that a fast quench leaves. U is the level at which a charge gains an electron less that at which it loses one. It is given only at sites where every carrier is on or beside the defect, and the spin on the Co changes in both steps with no bond between anions made or broken, so its mean needn't be the difference of the mean levels. A carrier counts as spread if under about half of it lies in a sphere of 15 atoms' volume. So small a cell can't hold a shallow, hydrogen-like state. A state with no unpaired electron is spin-restricted. Each method has its own state of each charge, which is the lowest that it found, except that one with a spread carrier has to be 0.7 eV lower to count, and one with a carrier trapped elsewhere 0.5 eV. Charges that weren't tried can be lower, as the film itself can trap further carriers. A bond is any contact within 0.45 Å of the covalent radii's sum that no third atom bridges at over 80°. Formation energies have the Fermi level at the method's own valence edge, and exchange atoms with fcc Co and fcc Al. They leave out what the glass itself gained, where undoing the defect shows a gain. If the Co held all the change, its formal valence would be the charge plus 3.", "charges_tried": ["+1", "0", "−1", "−2"], "sites": 6, "levels": [{"charges": "+1/0", "above_valence_edge_in_hse06_ev": {"mean": 0.52, "standard_deviation": 0.24, "sites": 6}, "below_conduction_edge_in_hse06_ev": {"mean": 4.95, "standard_deviation": 0.26, "sites": 6}, "above_valence_edge_by_site_in_hse06_ev": [0.24, 0.81, 0.77, 0.59, 0.34, 0.36], "above_valence_edge_where_all_carriers_are_on_or_beside_the_defect_in_hse06_ev": {"mean": 0.48, "standard_deviation": 0.24, "sites": 4}, "above_valence_edge_in_r2scan_ev": {"mean": 0.06, "standard_deviation": 0.23, "sites": 6}, "notes_on_hse06": ["At 2 of the 6 sites a carrier lies mainly on the film's atoms beyond the defect's first neighbours at charge +1, in a trap that the film has anyway or that the defect made.", "At 2 of the 6 sites the spin changes on the atoms beside the Co, and hardly on the Co itself."]}, {"charges": "0/−1", "above_valence_edge_in_hse06_ev": {"mean": 2.09, "standard_deviation": 0.15, "sites": 6}, "below_conduction_edge_in_hse06_ev": {"mean": 3.37, "standard_deviation": 0.19, "sites": 6}, "above_valence_edge_by_site_in_hse06_ev": [2.13, 2.1, 1.96, 2.37, 2.02, 1.99], "above_valence_edge_in_r2scan_ev": {"mean": 1.64, "standard_deviation": 0.17, "sites": 6}}, {"charges": "−1/−2", "above_valence_edge_in_hse06_ev": {"mean": 5.57, "standard_deviation": 0.22, "sites": 6}, "below_conduction_edge_in_hse06_ev": {"mean": -0.1, "standard_deviation": 0.19, "sites": 6}, "above_valence_edge_by_site_in_hse06_ev": [5.77, 5.75, 5.59, 5.36, 5.23, 5.7], "above_valence_edge_in_r2scan_ev": {"mean": 4.43, "standard_deviation": 0.24, "sites": 6}, "notes_on_hse06": ["At 4 of the 6 sites it lies above the conduction edge, so charge −2 is at best metastable."]}], "vertical_levels": [{"from_charge": "+1", "to_charge": "0", "above_valence_edge_in_hse06_ev": {"mean": 2.05, "standard_deviation": 0.35, "sites": 4}, "below_conduction_edge_in_hse06_ev": {"mean": 3.43, "standard_deviation": 0.38, "sites": 4}, "above_valence_edge_by_site_in_hse06_ev": [1.79, null, 2.56, 1.92, 1.94, null], "notes_on_hse06": ["At 2 of the 6 sites there is no value, as a carrier lay away from the defect, the orbital nearest the gap wasn't the defect's, the changed state wasn't found on it, or a calculation failed. The mean leaves such sites out."]}, {"from_charge": "0", "to_charge": "+1", "above_valence_edge_in_hse06_ev": {"mean": -0.49, "sites": 1}, "below_conduction_edge_in_hse06_ev": {"mean": 5.93, "sites": 1}, "above_valence_edge_by_site_in_hse06_ev": [null, null, null, -0.49, null, null], "notes_on_hse06": ["At 5 of the 6 sites there is no value, as a carrier lay away from the defect, the orbital nearest the gap wasn't the defect's, the changed state wasn't found on it, or a calculation failed. The mean leaves such sites out.", "At 1 of the 6 sites it lies within the valence band."]}, {"from_charge": "0", "to_charge": "−1", "above_valence_edge_in_hse06_ev": {"mean": 3.55, "standard_deviation": 0.27, "sites": 6}, "below_conduction_edge_in_hse06_ev": {"mean": 1.91, "standard_deviation": 0.31, "sites": 6}, "above_valence_edge_by_site_in_hse06_ev": [3.35, 3.42, 3.88, 3.74, 3.73, 3.17]}, {"from_charge": "−1", "to_charge": "0", "above_valence_edge_in_hse06_ev": {"mean": 0.78, "standard_deviation": 0.19, "sites": 6}, "below_conduction_edge_in_hse06_ev": {"mean": 4.69, "standard_deviation": 0.23, "sites": 6}, "above_valence_edge_by_site_in_hse06_ev": [0.93, 0.72, 0.53, 1.04, 0.62, 0.83]}, {"from_charge": "−1", "to_charge": "−2", "above_valence_edge_in_hse06_ev": {"mean": 6.84, "sites": 1}, "below_conduction_edge_in_hse06_ev": {"mean": -1.31, "sites": 1}, "above_valence_edge_by_site_in_hse06_ev": [null, null, 6.84, null, null, null], "notes_on_hse06": ["At 5 of the 6 sites there is no value, as a carrier lay away from the defect, the orbital nearest the gap wasn't the defect's, the changed state wasn't found on it, or a calculation failed. The mean leaves such sites out.", "At 1 of the 6 sites it lies within the conduction band."]}, {"from_charge": "−2", "to_charge": "−1", "above_valence_edge_in_hse06_ev": {"mean": 3.8, "standard_deviation": 0.3, "sites": 6}, "below_conduction_edge_in_hse06_ev": {"mean": 1.67, "standard_deviation": 0.24, "sites": 6}, "above_valence_edge_by_site_in_hse06_ev": [4.1, 3.9, 4.05, 3.38, 3.49, 3.86]}], "u_by_charge_in_hse06_ev": {"0": {"mean": 1.84, "standard_deviation": 0.08, "sites": 2}, "−1": {"mean": 3.47, "standard_deviation": 0.3, "sites": 6}}, "states_in_hse06": [{"charge": "+1", "sites_by_where_its_carriers_lie": {"on or beside the defect": 4, "some trapped elsewhere in the film": 2}, "sites_where_it_is_the_lowest_of_the_charges_tried_somewhere_in_the_gap": 6, "sites_by_unpaired_electrons": {"3": 3, "5": 3}, "sites_by_element_with_most_spin": {"Co": 6}, "the_guests_spin_and_bonds_are_of": "the 4 of these sites with no carrier elsewhere", "spin_on_the_added_Co_where_the_state_has_unpaired_electrons": {"mean": 2.79, "standard_deviation": 0.46, "sites": 4}, "bonds_of_the_added_Co": {"O": {"mean_number": 4.8, "mean_length_angstrom": 1.87}}, "formation_energy_in_r2scan_ev": {"mean": 5.54, "standard_deviation": 0.38, "sites": 6}}, {"charge": "0", "sites_by_where_its_carriers_lie": {"on or beside the defect": 6}, "sites_where_it_is_the_lowest_of_the_charges_tried_somewhere_in_the_gap": 6, "sites_by_unpaired_electrons": {"4": 6}, "sites_by_element_with_most_spin": {"Co": 6}, "spin_on_the_added_Co_where_the_state_has_unpaired_electrons": {"mean": 3.16, "standard_deviation": 0.02, "sites": 6}, "bonds_of_the_added_Co": {"O": {"mean_number": 4.3, "mean_length_angstrom": 1.9}}, "formation_energy_in_r2scan_ev": {"mean": 5.59, "standard_deviation": 0.19, "sites": 6}}, {"charge": "−1", "sites_by_where_its_carriers_lie": {"on or beside the defect": 6}, "sites_where_it_is_the_lowest_of_the_charges_tried_somewhere_in_the_gap": 6, "sites_by_unpaired_electrons": {"3": 6}, "sites_by_element_with_most_spin": {"Co": 6}, "spin_on_the_added_Co_where_the_state_has_unpaired_electrons": {"mean": 2.72, "standard_deviation": 0.02, "sites": 6}, "bonds_of_the_added_Co": {"O": {"mean_number": 4.2, "mean_length_angstrom": 1.98}}, "formation_energy_in_r2scan_ev": {"mean": 7.23, "standard_deviation": 0.27, "sites": 6}}, {"charge": "−2", "sites_by_where_its_carriers_lie": {"on or beside the defect": 6}, "sites_where_it_is_the_lowest_of_the_charges_tried_somewhere_in_the_gap": 2, "sites_by_unpaired_electrons": {"2": 6}, "sites_by_element_with_most_spin": {"Co": 6}, "spin_on_the_added_Co_where_the_state_has_unpaired_electrons": {"mean": 2.05, "standard_deviation": 0.12, "sites": 6}, "bonds_of_the_added_Co": {"O": {"mean_number": 3.5, "mean_length_angstrom": 2.03}}, "formation_energy_in_r2scan_ev": {"mean": 11.67, "standard_deviation": 0.35, "sites": 6}}], "film": {"cells": 6, "atoms_in_a_cell": {"Al": 44, "O": 66}, "atoms_of_all_its_cells_by_number_of_bonds_in_r2scan": {"Al": {"4": 123, "5": 122, "6": 19}, "O": {"2": 13, "3": 342, "4": 41}}, "density_in_r2scan_rvv10_g_per_cm3": 3.18, "static_dielectric_constant_in_r2scan": 7.95, "electronic_dielectric_constant_in_r2scan": 2.79, "gap_in_hse06_ev": 5.46, "gap_in_r2scan_ev": 4.36, "cells_found_to_trap_one_hole_stably_with_nothing_added_in_hse06": "6 of 6", "level_of_that_hole_above_valence_edge_in_hse06_ev": {"mean": 0.62, "standard_deviation": 0.25, "sites": 6}, "cells_found_to_trap_one_electron_stably_with_nothing_added_in_hse06": "0 of 6"}, "run_times": ["a batch of r²SCAN relaxations in our DFT code, 104 runs (110 atoms): 11 to 833 s each on 16 vCPUs (AMD EPYC).", "a batch of r²SCAN single points in our DFT code, 6 runs (110 atoms): 9 to 12 s each on 16 vCPUs (AMD EPYC).", "a batch of HSE06 relaxations in our DFT code, 38 runs (110 atoms): 36 to 1,196 s each on 16 vCPUs (AMD EPYC).", "a batch of HSE06 single points in our DFT code, 12 runs (110 atoms): 19 to 1,249 s each on 16 vCPUs (AMD EPYC)."]}